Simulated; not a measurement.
{"formula": "Fr2Fe2Cl7", "space_group": "Cm", "property": "refractive index and optical absorption", "method": {"name": "r²SCAN+U+rVV10 by independent particles, moved to HSE06's gap, without excitons, local fields, phonons or spin–orbit coupling", "program": "dft", "known_error": "We have no test on magnets, and in our tests on 54 other crystals with direct gaps over 1.2 eV, it missed the refractive index measured below the gap by 3% on average."}, "notes": ["In a magnet one shift for all transitions is crude, and those within an ion's own shell, which colour many such crystals, are missing.", "The onsets share the error of HSE06's gap. In our tests on 44 magnetic insulators of 3d metals, HSE06 missed the measured gap, mostly an edge of absorption, by 0.7 eV on average, and was usually too wide.", "Coordinates of k are in the reciprocal axes of the conventional cell.", "The remaining notes are on the crystal's structure and ground state.", "Nearly all the compounds of Fr from which the hull is built are copies of like elements' compounds, so a missing competing phase is likelier than usual.", "In our tests on five chlorides and bromides, the gap in r²SCAN with a U was up to 1.5 eV too narrow.", "r²SCAN+U+rVV10 can choose the wrong magnetic order, or give one to a crystal that really has none.", "With a U, an order of the d orbitals can distort a crystal far more than it really does."], "caution": "Some of these results are doubtful; see the notes after them.", "values": {"refractive_index_at_long_wavelengths": 1.72, "electronic_permittivity": 2.94, "refractive_index_at_589_nm": 1.99, "refractive_index_at_589_nm_by_polarisation": {"at 20° from c": 1.74, "along b": 1.75, "at 49° from a": 2.41}, "birefringence_at_long_wavelengths": 0.067, "birefringence_at_589_nm": 0.677, "abbe_number": null, "onset_of_direct_absorption_at_1_per_μm_eV": 2.18, "onset_above_band_gap_eV": 0.03, "onset_of_direct_absorption_at_10_per_μm_eV": 2.19, "direct_absorption_at_589_nm_per_μm": 0, "efficiency_of_an_ideal_solar_cell_0.5_μm_thick_by_direct_absorption_percent": 5.5}, "structure": {"cell": {"a": 11.619, "b": 12.426, "c": 6.142, "beta": 119.85}, "sites": [["Fr", "4b", 0, 0.2094, 0], ["Fe", "2a", 0.2222, 0, 0.5931], ["Fe", "2a", 0.7197, 0, 0.358], ["Cl", "2a", 0.2488, 0, 0.2578], ["Cl", "2a", 0.5081, 0, 0.0618], ["Cl", "2a", 0.739, 0, 0.7335], ["Cl", "4b", 0.1833, 0.1655, 0.6867], ["Cl", "4b", 0.3153, 0.3523, 0.3231]], "relaxed_in": "r²SCAN+U+rVV10 (U = 2.5 eV on Fe)", "starting_structure": "a guess, made by putting other elements into another crystal's structure, with its cell estimated from like compounds, by learned potentials and a fit to DFT's volumes"}, "ground_state": {"method": "r²SCAN+U+rVV10", "program": "dft", "energy_above_hull_meV_per_atom": 103, "magnetic_order": "ferromagnetic", "kind_of_order_is_decided_in_this_method": false}, "notes_on_the_results": {"notes": ["Every transition is moved up by 0.53 eV, which makes the least direct gap 2.18 eV, as in HSE06. The band gap in HSE06 is 2.15 eV, and without phonons nothing is absorbed between the two.", "The transition across r²SCAN+U+rVV10's least direct gap, at the zone-boundary point k = (0.5, 0.5, 0), is weak: its Kane energy 2|p|²/m is 0.15 eV, as a mean over polarisations. No transition at that point up to 3.0 eV higher has a mean Kane energy of 1 eV. But absorption is strong just above that gap, so the transition across the least direct gap doesn't describe the edge.", "Some polarisation reaches 1 per μm at 2.18 eV, but from 2.37 to 3.44 eV none does, and only at 3.59 eV do they all. The first polarisation lies at 49° from a and the last at 20° from a, 70° apart. In between, the strongest absorption falls back to 0.00 per μm, at 2.60 eV.", "Up to 9 eV, the mean ε₂, smoothed by 0.1 eV, has 5 peaks, of which the lowest in energy and the most prominent are 1.5 at 3.8 eV, 0.89 at 4.7 eV, 1.5 at 5.7 eV and 2.0 at 6.6 eV.", "The mean index doesn't rise from 656 nm to 486, where it is 1.82 and 1.66, so it has no Abbe number.", "Sunlight (AM1.5G) offers 11.4 mA/cm² above the band gap of 2.15 eV, of which a film 500 nm thick on a mirror, with no reflection at its front, absorbs 3.3. With only the radiative loss of a perfect absorber with that gap, a film's efficiency would be 5.5%.", "A weaker band lies below the main absorption, and the onset at 1 per μm may be either's.", "The remaining notes are on the crystal's structure and ground state.", "The crystal's relaxation began in space group C2/m with 11 atoms in the primitive cell, and didn't keep that symmetry.", "The magnetic order is undecided, since an order that lay near or below parallel spins in rougher runs has no final run on this structure."]}, "run_times": {"this_property": ["HSE06 single point with band energies (11 atoms, 18 k-points, bands at 6 k-points, spin-polarised): 65 s on 32 vCPUs (Intel Xeon).", "r²SCAN+U+rVV10 single point with independent-particle optics, 2 runs (11 atoms, 96 k-points, spin-polarised): 2.5 min (1 k-point for the optics, 33 empty bands) and 15 min (76 empty bands, k·p interpolation between the k-points) on 16 vCPUs (Intel Xeon).", "Together these used 5.3 vCPU-hours."]}}